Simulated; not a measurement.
{"formula": "NiPd2", "space_group": "I4/mmm", "property": "surface energy and work function", "of": {"face": "(0 0 1)", "termination": "Pd, with Ni at 1.70 Å beneath it as cut"}, "method": {"name": "r²SCAN on a slab", "program": "dft", "known_error": "In our r²SCAN tests on four faces of Fe and Ni, work functions were 0.25 to 1.0 eV too low, and Fe's mean surface energy matched measurement; other magnets' are untested."}, "notes": ["The slab was started in the crystal's magnetic order, and no other was tried at the face.", "The surface stress is rough: in our test on one face of a metal, it went from 0.8 to 1.9 N/m with the mesh and the thickness.", "The moments are sizes, for each element's outermost atoms, however deep those lie. Each is within a sphere whose radius is about 0.4 of its atom's shortest bond, so a change in that bond at the face changes the value by that alone.", "The cut breaks 53.2 Pd–Pd (2.81 Å) bonds per nm², for the two new faces together.", "The slab is bare and stoichiometric. A learned potential (PET-OMat) chose its cut and starting positions, from which r²SCAN relaxed it. A reconstruction may have been missed, and no other thickness was tried.", "The remaining notes are on the crystal's structure and ground state.", "r²SCAN can give a metal moments that are too large, or that the real one lacks, and can choose the wrong order."], "caution": "Some of these results are doubtful; see the notes after them.", "values": {"surface_energy_J_per_m2": 1.64, "work_function_eV": 4.87, "tensile_surface_stress_averaged_over_directions_N_per_m": 2.3, "outer_atoms_move_out_from_slab_middle_A": {"Pd": -0.02}, "moment_within_spheres_of_topmost_atoms_μB": {"Pd": 0.3, "Ni": 1.11}, "their_moment_within_spheres_in_the_crystal_μB": {"Pd": 0.32, "Ni": 1.08}}, "structure": {"cell": {"a": 2.742, "c": 10.868}, "sites": [["Ni", "2a", 0, 0, 0], ["Pd", "4e", 0, 0, 0.3438]], "relaxed_in": "r²SCAN", "starting_structure": "a calculated one from the Alexandria database", "slab": {"atoms": 9, "thickness_A": 16.3, "surface_cell": {"a": 2.74, "b": 2.74, "gamma": 90.0}}}, "ground_state": {"method": "r²SCAN", "program": "dft", "energy_above_hull_meV_per_atom": 4, "magnetic_order": "ferromagnetic"}, "notes_on_the_results": {"notes": ["The crystal itself has a stress across the face that comes to 0.7 N/m, so the surface stress may be off by about as much."]}, "run_times": {"this_property": ["The learned potential PET-OMat, first guess at the structure, which DFT may not use (3 atoms): 11 s on 4 vCPUs (AMD EPYC).", "The learned potential PET-OMat, screening and relaxations of candidate slabs, 3 runs (at most 96 atoms): from 17 s (1 face) to 49 s (13 faces) on 16 vCPUs (AMD EPYC), summing to 85 s.", "r²SCAN relaxation in a fixed cell, 4 runs (spin-polarised, cell with vacuum): from 13 s (9 atoms, 196 k-points, 3 steps) to 3.5 min (24 atoms, 56 k-points, 5 steps) on 16 vCPUs, summing to 8.2 min.", "r²SCAN single point, 4 runs (spin-polarised): from 63 s (9 atoms, 400 k-points, cell with vacuum) to 5.1 min (3 atoms, 5,000 k-points) on 4 vCPUs (Intel Xeon), summing to 13 min.", "r²SCAN single point, 4 runs (spin-polarised): from 81 s (6 atoms, 2,500 k-points) to 2.0 min (12 atoms, 200 k-points, cell with vacuum) on 16 vCPUs (Intel Xeon), summing to 7.2 min.", "Together these used 5.4 vCPU-hours.", "These runs were for 4 cuts of its faces together."]}}